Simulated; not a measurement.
{"formula": "BaV10O17", "space_group": "C2/c", "property": "magnetic ground state among collinear orders", "method": {"name": "r²SCAN+U (U = 1 eV on V)", "program": "dft", "known_error": "On oxides and halides with a U in our tests, it told rightly whether a magnet has a net moment or is an antiferromagnet in 158 of 184, missed measured ordered moments by 0.3 μB on average, and gave an order to 10 of 11 that really have none. Its competing phases and elements may have used one too. Put on one zero, their energies agreed within 0.13 meV per atom in nine of ten, but about one magnetic run in fifty ended in another state."}, "notes": ["The moments are spins alone, and a site's is that within a sphere whose radius is about 0.4 of its atom's shortest bond.", "A label such as V1 counts that element's sites, in the structure's order.", "In our tests on oxides, the gap in r²SCAN with a U missed measured ones by 0.5 eV on average, and was about as often too wide as too narrow."], "caution": "Some of these results are doubtful; see the notes after them.", "structure": {"cell": {"a": 18.831, "b": 5.963, "c": 14.054, "beta": 129.77}, "sites": [["Ba", "4e", 0, 0.1212, 0.25], ["V", "8f", 0.0889, 0.3694, 0.1026], ["V", "8f", 0.0919, 0.3692, 0.9148], ["V", "8f", 0.093, 0.1234, 0.5926], ["V", "8f", 0.2283, 0.3784, 0.8805], ["V", "8f", 0.233, 0.1256, 0.3922], ["O", "4e", 0, 0.6287, 0.25], ["O", "8f", 0.0347, 0.1346, 0.9619], ["O", "8f", 0.0404, 0.3886, 0.4633], ["O", "8f", 0.1289, 0.1176, 0.2121], ["O", "8f", 0.1427, 0.3709, 0.7192], ["O", "8f", 0.1741, 0.137, 0.9194], ["O", "8f", 0.1739, 0.3904, 0.4184], ["O", "8f", 0.1943, 0.3674, 0.1025], ["O", "8f", 0.2019, 0.1283, 0.6076]], "relaxed_in": "r²SCAN+U (U = 1 eV on V)", "starting_structure": "a calculated one from the Materials Project"}, "values": {"magnetic_order": "ferrimagnetic", "kind_of_order_is_decided_in_this_method": false, "net_moment_μB_per_formula_unit": 10.0, "magnetisation_T": 0.38, "site_moments_μB": {"V1": 1.43, "V2": -1.37, "V3": 1.45, "V4": 0.96, "V5": 1.48, "O1": 0.18, "O4": -0.04, "O5": -0.1, "O9": -0.05}, "list_of_orders": [{"order": "the ground state's order (spins opposed in all of the V1–V2 pairs at 2.69 Å, none of the V1–V3 pairs at 2.95 Å, none of the V4–V5 pairs at 2.96 Å, none of the V3–V3 pairs at 3.10 Å, all of the V2–V3 pairs at 3.84 Å, all at 3.91 Å and all of the V2–V5 pairs at 4.14 Å)", "energy_meV_per_magnetic_atom": -13.9}, {"order": "spins opposed in all of the V1–V2 pairs at 2.69 Å, half of the V1–V3 pairs at 2.95 Å, none of the V4–V5 pairs at 2.96 Å, all of the V3–V3 pairs at 3.10 Å, half of the V2–V3 pairs at 3.84 Å, half at 3.91 Å and all of the V2–V5 pairs at 4.14 Å", "energy_meV_per_magnetic_atom": -9.4}, {"order": "spins opposed in all of the V1–V2 pairs at 2.69 Å, half of the V1–V3 pairs at 2.95 Å, none of the V4–V5 pairs at 2.96 Å, none of the V3–V3 pairs at 3.10 Å, half of the V2–V3 pairs at 3.84 Å, half at 3.91 Å and all of the V2–V5 pairs at 4.14 Å", "energy_meV_per_magnetic_atom": -9.2}, {"order": "parallel spins", "energy_meV_per_magnetic_atom": 0}, {"order": "spins opposed in all of the V1–V2 pairs at 2.69 Å, all of the V1–V3 pairs at 2.95 Å, none of the V4–V5 pairs at 2.96 Å, all of the V3–V3 pairs at 3.10 Å, none of the V2–V3 pairs at 3.84 Å, none at 3.91 Å and all of the V2–V5 pairs at 4.14 Å", "energy_meV_per_magnetic_atom": 16.2}]}, "ground_state": {"method": "r²SCAN+U", "program": "dft", "energy_above_hull_meV_per_atom": 0}, "notes_on_the_results": {"notes": ["By their coarse meshes of k-points, the list's energies can be several meV off.", "The magnetic order is undecided, since the lowest states are too close to rank with confidence. One of them has opposed spins and no net moment, and the values are for another. Spins are opposed in all of the V1–V2 pairs at 2.68 Å and in all of the V2–V4 pairs at 2.90 Å. The pairs that O bridges at over 140° are V–O–V at 3.59 Å (179°), all parallel; and V–O–V at 4.12 Å (168°) and 4.16 Å (169°), all opposed.", "This is the lowest state found from 74 collinear starts. The list's distances and energies, per V, are from rougher runs with fewer k-points, on the structure relaxed from parallel spins. With the two compared states relaxed and with the full k-points, this state lies 18.6 meV per V below parallel spins. The list leaves out further states, from −7.9 up.", "The electrons with a U may settle in several states, and this is the lowest that a search found in this cell."]}}